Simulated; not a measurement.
{"formula": "RuPSe", "space_group": "P2_1/c", "property": "lattice thermal conductivity", "of": {"temperature_K": 600}, "method": {"name": "the phonons' Boltzmann equation with three-phonon, four-phonon and isotope scattering, and wave-like tunnelling between branches, on forces from r²SCAN", "program": "The DFT code, phono3py 4.13 and FourPhonon 1.3, with our own scripts for the force constants", "known_error": "In our test of r²SCAN near 300 K on 44 crystals that are bonded in three dimensions, it lay typically 13% above single crystals' measured values and 50% above polycrystals', and one in ten was off by a factor of 2."}, "notes": ["The crystal is taken as perfectly ordered, and any mixing of its elements on one kind of site, as in a solid solution, would usually lower the conductivity, and greatly if their masses differ widely.", "The conductivity is a mean over directions, for the perfect lattice as it is at 0 K, whether or not that survives to this temperature.", "The force constants were fitted to the forces in 118 randomly displaced supercells, with Born charges found by perturbation theory with r²SCAN.", "The strongest bonds set the cubic forces' share, which says little of a loosely held atom.", "The carriers' medians are weighted by the heat that each mode carries, and that of the free path needn't be the product of the other two. These medians follow whichever modes still carry the heat, so more scattering can raise them.", "Branches are counted from the lowest at each wavevector.", "The phonons' mesh has 729 wavevectors, and a listed mode's share of the heat is that of all its equivalent wavevectors together. The modes nearest Γ also stand for the longer waves that the mesh misses, so their shares, and those of the lowest frequencies, depend on the mesh.", "Tunnelling between branches is in the conductivity, and is left out of the shares of the heat and of the medians.", "The grains' walls are taken to scatter every phonon. The values by axis within one grain have the bulk crystal's tunnelling.", "Wavevectors q are in the reciprocal axes of the conventional cell."], "caution": "The crystal's structure or ground state is in some doubt; see the notes after the results.", "structure": {"cell": {"a": 5.937, "b": 5.948, "c": 6.016, "beta": 112.01}, "sites": [["Ru", "4e", 0.2355, 0.0098, 0.2102], ["P", "4e", 0.3553, 0.1282, 0.6203], ["Se", "4e", 0.1657, 0.6234, 0.308]], "relaxed_in": "r²SCAN", "starting_structure": "a calculated one from the Materials Project"}, "values": {"conductivity_W_per_m_K": 13, "conductivity_by_axis_W_per_m_K": {"a": 13, "b": 13, "c": 14}, "principal_conductivities_W_per_m_K": [12, 13, 14], "isotopically_pure_conductivity_W_per_m_K": 14, "conductivity_in_100_nm_grains_W_per_m_K": 8.5, "conductivity_by_axis_within_one_100_nm_grain_W_per_m_K": {"a": 8.3, "b": 8.5, "c": 9.0}, "frequency_below_which_heat_is_carried_in_100_nm_grains_cm-1": {"50%": 111, "90%": 194}, "percent_of_heat_by_the_lowest_three_branches_in_100_nm_grains": 68, "lattice_thermal_diffusivity_mm2_per_s": 5.5, "isochoric_heat_capacity_MJ_per_m3_K": 2.44, "heat_carriers": {"median_free_path_nm": 45, "median_speed_km_per_s": 3.5, "median_lifetime_ps": 12, "percent_of_heat_capacity_that_carries_half_the_heat": 1.9}, "frequency_below_which_heat_is_carried_cm-1": {"50%": 94, "90%": 170}, "percent_of_heat_by_frequency_cm-1": {"0 to 25": 6, "25 to 50": 16, "50 to 75": 14, "75 to 100": 20, "100 to 125": 17, "125 to 150": 12, "150 to 175": 6, "175 to 200": 3, "200 to 225": 2, "over 225": 4}, "percent_of_heat_by_branch": {"1": 30, "2": 23, "3": 24, "4": 5, "5": 4, "6": 2, "7 to 36": 11}, "modes_that_carry_the_most_heat": [{"branch": 3, "at": "q = (1/9, 0, −1/9)", "equivalent_wavevectors": 2, "frequency_cm-1": 48, "speed_km_per_s": 6.3, "lifetime_ps": 60, "percent_of_heat": 2.0}, {"branch": 1, "at": "q = (0, 1/9, 0)", "equivalent_wavevectors": 2, "frequency_cm-1": 21, "speed_km_per_s": 3.5, "lifetime_ps": 190, "percent_of_heat": 1.8}, {"branch": 2, "at": "q = (1/9, 0, 0)", "equivalent_wavevectors": 2, "frequency_cm-1": 24, "speed_km_per_s": 3.8, "lifetime_ps": 140, "percent_of_heat": 1.6}, {"branch": 1, "at": "q = (0, 0, 1/9)", "equivalent_wavevectors": 2, "frequency_cm-1": 24, "speed_km_per_s": 3.8, "lifetime_ps": 120, "percent_of_heat": 1.4}, {"branch": 2, "at": "q = (0, 0, 1/9)", "equivalent_wavevectors": 2, "frequency_cm-1": 25, "speed_km_per_s": 3.9, "lifetime_ps": 100, "percent_of_heat": 1.2}, {"branch": 3, "at": "q = (0, 0, 1/9)", "equivalent_wavevectors": 2, "frequency_cm-1": 46, "speed_km_per_s": 6.8, "lifetime_ps": 33, "percent_of_heat": 1.2}, {"branch": 3, "at": "q = (0, 1/9, 1/9)", "equivalent_wavevectors": 4, "frequency_cm-1": 60, "speed_km_per_s": 6.5, "lifetime_ps": 20, "percent_of_heat": 1.2}, {"branch": 3, "at": "q = (1/9, 1/9, 0)", "equivalent_wavevectors": 4, "frequency_cm-1": 59, "speed_km_per_s": 6.3, "lifetime_ps": 20, "percent_of_heat": 1.1}], "heat_capacity_weighted_anharmonic_linewidth_percent_of_frequency": 0.54, "cubic_forces_at_classical_thermal_displacements_percent_of_harmonic": 16, "four_phonon_percent_of_heat_carrying_phonons_scattering": 4, "tunnelling_percent_of_conductivity": 1}, "ground_state": {"method": "r²SCAN", "program": "dft", "energy_above_hull_meV_per_atom": 157, "magnetic_order": "none"}, "notes_on_the_results": {"notes": ["The direction of the lowest principal value lies 11° from the normal to b and c.", "The conductivity would be 4% higher without four-phonon scattering, and unchanged in the relaxation-time approximation.", "Our own correction for the longest sound waves, which phono3py's mesh samples poorly, gives 10% of the conductivity.", "By the fitted force constants, the lowest optical mode at Γ is 135 cm⁻¹, moving the atoms mostly along a, with 59% of its kinetic energy on Se and 33% on Ru; and the lowest mode of the waves that double the cell, at q = (1/2, 0, 0), is 90 cm⁻¹, moving the atoms mostly along c, with 48% of its kinetic energy on Se, 42% on Ru and 10% on P.", "A separate calculation of its harmonic spectrum, by frozen waves, found no imaginary mode at its own wavevectors.", "The remaining notes are on the crystal's structure and ground state.", "The crystal lies 157 meV per atom above another structure of this formula, one from our own calculations in space group P2_1/c too but with its atoms arranged differently.", "In r²SCAN, a gap as narrow as this crystal's is often half the real one, or less."]}, "run_times": {"this_property": ["Drawing of randomly displaced supercells: 1 s on 4 vCPUs (AMD EPYC).", "r²SCAN single point, 122 runs: from 17 s (36 atoms, 24 k-points) to 83 s (60 atoms, 30 k-points) on 16 vCPUs (AMD EPYC), summing to 81 min.", "r²SCAN DFPT permittivity and Born charges with their ground state (12 atoms, 120 k-points, further k-points of its own for the field's response): 99 s on 16 vCPUs (AMD EPYC).", "phono3py and FourPhonon, phonon Boltzmann transport with three-phonon scattering and randomly sampled four-phonon processes, after a fit of force constants to given forces (12 atoms, 729 three-phonon q-points): 5.9 min on 16 vCPUs (AMD EPYC).", "Together these used 24 vCPU-hours."]}}